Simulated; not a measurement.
{"formula": "PdTe2", "space_group": "P-3m1", "property": "lattice thermal conductivity", "of": {"temperature_K": 600}, "method": {"name": "the phonons' Boltzmann equation with three-phonon, four-phonon and isotope scattering but none by electrons, and wave-like tunnelling between branches, on forces from r²SCAN+rVV10", "program": "The DFT code, phono3py 4.13 and FourPhonon 1.3, with our own scripts for the force constants", "known_error": "In our tests near 300 K, some in PBEsol, crystals that were too anharmonic for this method or had imaginary modes came out at 0.3 to 4 times the measured value."}, "notes": ["The supercells' electrons are smeared by 0.2 eV, which weakens any anomaly that comes from the Fermi surface.", "Wavevectors q are in the reciprocal axes of the conventional cell.", "The values leave out spin–orbit coupling."], "caution": "Some of these results are doubtful; see the notes after them.", "values": {"conductivity_W_per_m_K": null}, "structure": {"cell": {"a": 4.052, "c": 5.162}, "sites": [["Pd", "1a", 0, 0, 0], ["Te", "2d", "1/3", "2/3", 0.2658]], "relaxed_in": "r²SCAN+rVV10", "starting_structure": "a measured one from the Crystallography Open Database"}, "ground_state": {"method": "r²SCAN+rVV10", "program": "dft", "energy_above_hull_meV_per_atom": 0, "magnetic_order": "none"}, "notes_on_the_results": {"notes": ["The conductivity isn't settled at 600 K, since in displacements as large as thermal motion's the cubic forces are 31.0% of the harmonic ones, and we trust this perturbation theory only up to 30%. The fitted force constants give no imaginary phonon.", "The solution itself came to 3.16 W/(m K), as a mean over directions. That and the figures below may be far off, and count as no values. In our tests, crystals that were too anharmonic mostly came out at 0.4 to 0.9 times their measured conductivities, but CuI at 4 times. The force constants were fitted to the forces in 96 randomly displaced supercells, without the long-range forces of Born charges, which need a gap.", "By direction, the solution came to 3.84 W/(m K) in the plane of a and b, and 1.80 along c. Across weak bonds the value is the least sure: in three layered crystals, other random supercells moved it by 11 to 24%, and the ratio of the best direction to the worst by up to 37%.", "In r²SCAN+rVV10 the crystal has no gap, or one of under 0.1 eV. Heat that electrons carry, which is most of a good metal's, is left out, and so is their scattering of phonons. In our test, InAs, InSb and black phosphorus, whose calculated gaps are under 0.1 eV, came within 13% of their measured conductivities. Cu, TiC and θ-TaN came within 15% of the lattice's part in published calculations that have that scattering, but W was 4 times as high. Al was about 2 to 3.5 times as high as published even without it.", "The heat capacity is 1.68 MJ/(m³ K). In displacements as large as classical thermal motion's, the cubic forces are 31% of the harmonic ones. The strongest bonds set that figure, which says little of a loosely held atom. Over all the modes, most of which carry little heat, the phonons' widths are on average 2.5% of their frequencies, and would be 1.2% without four-phonon scattering. Four-phonon collisions make 20% of the scattering of those that carry the heat.", "Half of the heat is carried by phonons below 60 cm⁻¹, and nine tenths below 96, in a spectrum that reaches 180 and whose widest gap runs from 138 to 159. Half is carried by free paths of over 11 nm, in modes that hold 6.8% of the heat capacity. Half is carried by phonons that are faster than 1.8 km/s, and half by those that live longer than 5.6 ps. These medians follow whichever modes still carry the heat, so more scattering can raise them. Those figures are of the mean over directions. In the worst one, half of the heat is carried by modes that hold 4.1% of the heat capacity, and the carriers' median speed that way is 0.96 km/s and their median lifetime 5.7 ps. In the best, those are 4.0%, 1.4 km/s and 5.6 ps.", "By frequency, in steps of 20 cm⁻¹ from zero, the shares of the heat are 8, 18, 23, 27, 16 and 7%, with 1% above 120. By branch, counted from the lowest at each wavevector, the first 6 carry 29, 31, 25, 8, 7 and 0%, and the other 3 together 0%.", "These are the 8 modes with the largest shares of the heat on this mesh of 5,415 wavevectors, each with its number of equivalent wavevectors, its frequency, speed and lifetime, and their joint share: branch 3 at q = (1/19, 0, 0), ×6, 19 cm⁻¹, 3.9 km/s, 25 ps, 1.6%; branch 2 at q = (1/19, 0, 0), ×6, 10 cm⁻¹, 2.2 km/s, 52 ps, 1.0%; branch 2 at q = (0, 1/19, 1/15), ×6, 12 cm⁻¹, 1.8 km/s, 82 ps, 0.9%; branch 3 at q = (1/19, 1/19, 1/15), ×12, 36 cm⁻¹, 3.7 km/s, 11 ps, 0.8%; branch 3 at q = (0, 0, 1/15), ×2, 14 cm⁻¹, 3.1 km/s, 64 ps, 0.8%; branch 3 at q = (1/19, 1/19, 0), ×6, 33 cm⁻¹, 3.7 km/s, 17 ps, 0.7%; branch 3 at q = (1/19, 0, 1/15), ×6, 22 cm⁻¹, 3.3 km/s, 18 ps, 0.7%; branch 3 at q = (2/19, 1/19, 0), ×12, 50 cm⁻¹, 3.6 km/s, 9.2 ps, 0.6%. The modes nearest Γ also stand for the longer waves that the mesh misses, so their shares, and those of the lowest frequencies, depend on the mesh. The four-phonon rates are sampled at random, so the lifetime and share of a mode that is scattered mostly that way can be far off.", "It would be 34% higher without four-phonon scattering, 1% higher with one isotope of each element, and 8% lower by relaxation times, which treat every collision as resisting the flow. Tunnelling between modes gives 2% of it, or 0.07 W/(m K), which is left out of the shares of the heat above. Tunnelling isn't calculated again for any figure in grains, with one isotope or without four-phonon scattering. Our own correction for the longest sound waves, which phono3py's mesh samples poorly, gives 4% of the conductivity. In grains of 100 nm, whose walls scatter every phonon, it is 2.71 W/(m K), or 86% as much.", "A separate calculation of its harmonic spectrum, by frozen waves, found no imaginary mode at its own wavevectors."]}, "run_times": {"this_property": ["Drawing of randomly displaced supercells: 1 s on 4 vCPUs (AMD EPYC).", "r²SCAN+rVV10 single point, 100 runs: from 12 s (18 atoms, 36 k-points) to 2.2 min (30 atoms, 72 k-points) on 16 vCPUs, summing to 49 min.", "phono3py and FourPhonon, phonon Boltzmann transport with three-phonon scattering and randomly sampled four-phonon processes, after a fit of force constants to given forces (3 atoms, 5,415 three-phonon q-points): 4.0 min on 16 vCPUs (Intel Xeon).", "Together these used 14 vCPU-hours."]}}